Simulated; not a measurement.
{"formula": "Na2CuAs", "space_group": "Cmcm", "property": "Seebeck coefficient against doping and temperature", "of": {"carriers": "electrons"}, "method": {"name": "Boltzmann equation at a constant relaxation time, on HSE06's bands with spin–orbit coupling, as our own script fitted them to its levels and r²SCAN's", "program": "The DFT code and BoltzTraP2 26.3.1", "known_error": "In our tests on 16 doped crystals with gaps under 1 eV in r²SCAN, it missed 66 measured coefficients by 20 μV/K in the median, and nine in ten by under 70."}, "notes": ["Each mass is that of one parabolic band with as many electrons and the same conductivity or Seebeck coefficient.", "The values without an axis are for grains of all orientations side by side.", "While one sign of carrier conducts, the coefficient depends on how the relaxation time changes with energy, and not on its length. The second set of values has scattering in proportion to the density of states, which in doped crystals missed measurements by more, nearly always falling short, and sometimes had the wrong sign.", "Doping only moves the Fermi level in the static crystal's bands, which is crude at 10²¹ per cm³. Phonon drag and polarons are left out, and whether the crystal can be so doped or so heated isn't calculated."], "structure": {"cell": {"a": 8.806, "b": 7.154, "c": 5.255}, "sites": [["Na", "8g", 0.1741, 0.3545, 0.25], ["Cu", "4a", 0, 0, 0], ["As", "4c", 0, 0.7324, 0.25]], "relaxed_in": "r²SCAN", "starting_structure": "a calculated one from the Materials Project"}, "values": {"net_doping_per_cm3": [1e+18, 1e+19, 1e+20, 1e+21], "seebeck_coefficient_microvolt_per_K": {"300 K": [-439, -254, -108, -32], "600 K": [-557, -362, -182, -62], "900 K": [-620, -423, -235, -89]}, "seebeck_coefficient_with_scattering_by_density_of_states_microvolt_per_K": {"300 K": [-349, -171, -63, -9], "600 K": [-472, -280, -120, -23], "900 K": [-540, -344, -165, -41]}, "seebeck_coefficient_by_axis_microvolt_per_K": {"a": {"300 K": [-460, -272, -114, -18], "600 K": [-566, -370, -183, -44], "900 K": [-618, -421, -228, -76]}, "b": {"300 K": [-469, -278, -110, -27], "600 K": [-565, -368, -181, -52], "900 K": [-618, -420, -228, -77]}, "c": {"300 K": [-426, -241, -106, -37], "600 K": [-552, -357, -182, -69], "900 K": [-622, -425, -239, -96]}}, "conductivity_over_relaxation_time_1e18_per_ohm_m_s": {"300 K": [0.081, 0.8, 7.9, 69], "600 K": [0.079, 0.78, 7.8, 68], "900 K": [0.076, 0.76, 7.5, 66]}, "conductivity_over_relaxation_time_by_axis_1e18_per_ohm_m_s": {"a": {"300 K": [0.034, 0.34, 3.9, 30], "600 K": [0.037, 0.37, 3.8, 29], "900 K": [0.036, 0.36, 3.6, 28]}, "b": {"300 K": [0.048, 0.5, 5.8, 45], "600 K": [0.054, 0.55, 5.6, 44], "900 K": [0.053, 0.53, 5.3, 42]}, "c": {"300 K": [0.16, 1.6, 14, 130], "600 K": [0.14, 1.4, 14, 130], "900 K": [0.14, 1.4, 14, 130]}}, "undoped_seebeck_coefficient_microvolt_per_K": {"600 K": -440, "900 K": -350}, "undoped_seebeck_coefficient_with_scattering_by_density_of_states_microvolt_per_K": {"600 K": -461, "900 K": -396}, "undoped_seebeck_coefficient_by_axis_microvolt_per_K": {"a": {"600 K": 81, "900 K": -86}, "b": {"600 K": -573, "900 K": -442}, "c": {"600 K": -602, "900 K": -407}}, "undoped_conductivity_over_relaxation_time_1e18_per_ohm_m_s": {"600 K": 2.1e-05, "900 K": 0.0028}, "undoped_conductivity_over_relaxation_time_by_axis_1e18_per_ohm_m_s": {"a": {"600 K": 1.5e-05, "900 K": 0.0017}, "b": {"600 K": 1.4e-05, "900 K": 0.0018}, "c": {"600 K": 3.6e-05, "900 K": 0.0048}}, "undoped_carriers_of_each_sign_per_cm3": {"600 K": 180000000000000.0, "900 K": 2.5e+16}, "fermi_level_above_the_conduction_band_bottom_eV": {"300 K": [-0.06, 0.01, 0.11, 0.4], "600 K": [-0.19, -0.06, 0.09, 0.39], "900 K": [-0.34, -0.16, 0.04, 0.37]}, "conductivity_mass_in_electron_masses": {"300 K": [0.35, 0.35, 0.36, 0.41], "600 K": [0.36, 0.36, 0.36, 0.42], "900 K": [0.37, 0.37, 0.38, 0.43]}, "seebeck_mass_in_electron_masses": {"300 K": [0.66, 0.7, 0.85, 1.1], "600 K": [0.82, 0.83, 0.88, 1.1], "900 K": [0.89, 0.9, 0.93, 1.1]}, "highest_power_factor_over_relaxation_time_1e10_W_per_m_K2_s": {"300 K": 9.3, "600 K": 29, "900 K": 55}, "doping_at_that_power_factor_per_cm3": {"300 K": 1e+20, "600 K": 3e+20, "900 K": 5e+20}, "seebeck_coefficient_at_that_power_factor_microvolt_per_K": {"300 K": -97, "600 K": -115, "900 K": -123}, "with_a_coefficient_of_at_least_100_microvolt_per_K": {"highest_power_factor_over_relaxation_time_1e10_W_per_m_K2_s": {"300 K": 9.3}, "doping_at_that_power_factor_per_cm3": {"300 K": 1e+20}, "seebeck_coefficient_at_that_power_factor_microvolt_per_K": {"300 K": -100}}, "gap_of_these_bands_eV": 1.27}, "ground_state": {"method": "r²SCAN", "program": "dft", "energy_above_hull_meV_per_atom": 0, "magnetic_order": "none"}, "notes_on_the_results": {"notes": ["The bands are r²SCAN's, corrected by a fit to HSE06's own levels at 54 k-points. Near the edges the fit misses a point that is left out of it by about 11 meV, on average.", "The bands have a gap of 1.27 eV, against a gap of 0.85 eV in r²SCAN with spin–orbit coupling.", "Within 0.3 eV of their bottom, the conduction bands have minima at Γ (one valley), at Γ (one valley, 0.04 eV higher) and at the zone-boundary point k = (1, 0, 0) (one valley, 0.10 eV higher). Here k is in the reciprocal axes of the conventional cell. Valleys with a barrier of under 15 meV between them count as one. Where two bands cross, the interpolation can make the crossing look like a valley.", "The sums count the calculated bands' states within 1.2 eV of the band edges, with BoltzTraP2's limit on the Fermi function's argument (fd._FD_XMAX) set to 60. For the second set, our script finds the mean squared velocity at each energy in bins of 0.005 meV, on up to eight randomly shifted k-meshes.", "BoltzTraP2 interpolated the bands from 373 k-points that symmetry leaves distinct, and misses further points near the edges by about 1 meV. As a check, the sums were repeated with those further points in the interpolation, with other random shifts. That changes the given tables of Seebeck coefficients and conductivities by 1% or less, with a coefficient's size taken as at least 86 μV/K and at most 500.", "The undoped values hang on the gap, and the coefficient above all on the assumption that electrons and holes have the same relaxation time. At 600 and 900 K they hold only for a perfect crystal, since a real one's defects can outnumber so few carriers. At 300 K so few carriers cross the gap that they aren't given.", "The highest power factor is sought among the dopings of 10¹⁷ to 10²¹ per cm³ that give the coefficient the carriers' own sign, and leave the Fermi level within 0.5 eV of the gap. At 300 K its coefficient is under 100 μV/K in size, so the carriers' own conduction of heat would leave a poor thermoelectric.", "The remaining notes are on the crystal's structure and ground state.", "At its size, the gap in r²SCAN is typically 20 to 40% too narrow, by our tests, and can be under half the real one."]}, "run_times": {"this_property": ["r²SCAN+SOC single point with band energies, 9 runs (8 atoms, 120 k-points): from 7 s (bands at 19 k-points) to 44 s (bands at 89 k-points) on 16 vCPUs, summing to 3.2 min.", "Gaussian-process model of a hybrid's correction to the bands, 4 runs: 1 to 2 s each on 4 vCPUs (AMD EPYC), summing to 6 s.", "HSE06+SOC single point with band energies, 3 runs (8 atoms, 36 k-points, light settings): from 60 s (bands at 12 k-points) to 3.0 min (bands at 18 k-points) on 16 vCPUs, summing to 5.8 min.", "BoltzTraP2, band interpolation and Boltzmann transport, 2 runs (8 atoms, 7 bands): 27 s (373 irreducible k-points) and 30 s (409 irreducible k-points) on 4 vCPUs (AMD EPYC).", "BoltzTraP2, band interpolation and search for valleys (8 atoms, 7 bands, 373 irreducible k-points): 11 s on 4 vCPUs (AMD EPYC).", "Together these used 2.5 vCPU-hours."]}}